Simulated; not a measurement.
{"formula": "Cs3SbSeS3", "space_group": "R3c", "property": "orbital make-up of the electronic states", "method": {"name": "r²SCAN+rVV10, with Löwdin's projections of the states", "program": "our DFT code", "known_error": "In our tests on 61 crystals, our DFT code and VASP agreed within 0.05 eV on a centre and 1 point on a share nine times in ten, but another choice of orbitals often changes a share by 10 to 60% of itself, and typically moves a centre by 0.1 eV, or by 0.3 for an early metal's d and 0.7 for a metal's p."}, "notes": ["Our DFT code projects the states on free atoms' orbitals, made orthogonal by Löwdin's method, and our own script averages over energy, so counts and shares are approximate.", "A shell's centre is the mean energy of the middle 80% of its filled states, over all its element's atoms, and its marks are the means around their 10% and 90% points. Its count includes its share of the bonds, so a formally empty shell has one too.", "Energies are from the valence-band top, and states are counted down to −17 eV. A shell may have gaps between its marks, so its centre is a mean and needn't be a level. Weight in a distant band can pull a mark far out, and the centre too.", "The shares of the highest filled and the lowest empty state are means over any states that are degenerate with them. Those within 0.3 eV can differ, since a flatter band nearby can outweigh that state.", "The rest of the states lies in shells that aren't named, such as most elements' outer s, or in no orbital, as between the atoms. At the lowest empty state it is so large that the named shells are a poor description. Most metals' empty p shells aren't projected on, so their neighbours' counts and shares take in part of that weight.", "The empty d shell of Cs isn't projected on, so the other atoms' shares take in part of that weight.", "These states are calculated without spin–orbit coupling, which would split Cs 5p, Sb 5p and Se 4p.", "The remaining notes are on the crystal's structure and ground state.", "The gap in r²SCAN+rVV10 is typically 20 to 30% too narrow, by our tests."], "values": {"filled_shells": {"Cs 5p": {"electrons_per_atom": 6.0, "centre_eV": -7.53, "lower_mark_eV": -7.9, "upper_mark_eV": -7.2}, "Sb 5s": {"electrons_per_atom": 1.4, "centre_eV": -9.98, "lower_mark_eV": -13.2, "upper_mark_eV": -6.8}, "Sb 5p": {"electrons_per_atom": 2.5, "centre_eV": null, "lower_mark_eV": null, "upper_mark_eV": -2.9}, "Se 4p": {"electrons_per_atom": 4.8, "centre_eV": -0.75, "lower_mark_eV": -3.6, "upper_mark_eV": 0.0}, "S 3p": {"electrons_per_atom": 4.9, "centre_eV": -1.18, "lower_mark_eV": -4.0, "upper_mark_eV": -0.3}}, "shares_within_0.3_eV_of_the_valence_band_top_percent": {"Se 4p": 58, "S 3p": 38, "the rest": 4}, "shares_within_0.3_eV_of_the_conduction_band_bottom_percent": {"S 3p": 42, "Sb 5s": 26, "Se 4p": 17, "the rest": 15}, "shares_of_the_highest_filled_state_percent": {"Se 4p": 55, "S 3p": 41, "the rest": 3}, "shares_of_the_lowest_empty_state_percent": {"S 3p": 31, "Sb 5s": 16, "Se 4p": 12, "the rest": 40}}, "structure": {"cell": {"a": 12.366, "c": 13.266}, "sites": [["Cs", "18b", -0.0033, 0.4399, 0], ["Sb", "6a", 0, 0, -0.0066], ["Se", "6a", 0, 0, 0.1803], ["S", "18b", 0.1973, 0.4624, 0.6019]], "relaxed_in": "r²SCAN+rVV10", "starting_structure": "a calculated one, made by putting other elements into a structure from the Materials Project or the Crystallography Open Database and relaxing it with the learned potential PET-OMat"}, "ground_state": {"method": "r²SCAN+rVV10", "program": "our DFT code", "energy_above_hull_meV_per_atom": 28, "magnetic_order": "none"}, "notes_on_the_results": {"notes": ["Part of Sb 5p lies far down, among the s bands, which pull its lower mark down to −11.5 eV, and can pull its centre too, which comes out at −5.15 eV, so neither is given as a value.", "The highest energy at which Cs 5p holds most of the states is −7.18 eV, and the next band begins 0.15 eV above that."]}, "run_times": {"this_property": ["Our DFT code, r²SCAN+rVV10 single point with density of states (16 atoms, 3×3×3 k-mesh, 7×7×7 k-mesh for the density of states): 95 s on 16 vCPUs (Intel Xeon)."]}}